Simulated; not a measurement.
{"formula": "SrMnTeO6", "space_group": "P312", "property": "lattice thermal conductivity", "of": {"temperature_K": 300}, "method": {"name": "the phonons' Boltzmann equation with three-phonon, four-phonon and isotope scattering but none by spins, and wave-like tunnelling between branches, on forces from r²SCAN+U", "program": "The DFT code, phono3py 4.13 and FourPhonon 1.3, with our own scripts for the force constants", "known_error": "In our test of r²SCAN near 300 K on 44 crystals that are bonded in three dimensions, it lay typically 13% above single crystals' measured values and 50% above polycrystals', and one in ten was off by a factor of 2. None of those was a metal or a magnet, or held hydrogen."}, "notes": ["The conductivity is a mean over directions, for the perfect lattice as it is at 0 K, whether or not that survives to this temperature.", "The force constants were fitted to the forces in 40 randomly displaced supercells, with Born charges found by perturbation theory with PBEsol+U, on the crystal as relaxed in that, with a U of 3.9 eV on Mn.", "The strongest bonds set the cubic forces' share, which says little of a loosely held atom.", "The carriers' medians are weighted by the heat that each mode carries, and that of the free path needn't be the product of the other two. These medians follow whichever modes still carry the heat, so more scattering can raise them.", "The carriers' speed along a direction is only its part that way, and the figures that name no direction are of the mean.", "Branches are counted from the lowest at each wavevector.", "The phonons' mesh has 1,089 wavevectors, and a listed mode's share of the heat is that of all its equivalent wavevectors together. The modes nearest Γ also stand for the longer waves that the mesh misses, so their shares, and those of the lowest frequencies, depend on the mesh.", "Tunnelling between branches is in the conductivity, and is left out of the shares of the heat and of the medians.", "The grains' walls are taken to scatter every phonon. The values by axis within one grain include tunnelling.", "The crystal is taken as perfectly ordered, and any mixing of its elements on one kind of site, as in a solid solution, would usually lower the conductivity, and greatly if their masses differ widely.", "The heat capacity and the diffusivity too are the vibrations' alone.", "Wavevectors q are in the reciprocal axes of the conventional cell.", "The values leave out spin–orbit coupling.", "The remaining notes are on the crystal's structure and ground state.", "In our tests on oxides, the gap in r²SCAN with a U missed measured ones by 0.5 eV on average, and was about as often too wide as too narrow.", "r²SCAN+U can choose the wrong magnetic order, or give one to a crystal that really has none."], "values": {"conductivity_W_per_m_K": 10, "conductivity_by_axis_W_per_m_K": {"a": 12, "b": 12, "c": 5.7}, "isotopically_pure_conductivity_W_per_m_K": 10, "conductivity_in_100_nm_grains_W_per_m_K": 6.8, "conductivity_by_axis_within_one_100_nm_grain_W_per_m_K": {"a": 8.3, "b": 8.3, "c": 3.7}, "frequency_below_which_heat_is_carried_in_100_nm_grains_cm-1": {"50%": 90, "90%": 304}, "percent_of_heat_by_the_lowest_three_branches_in_100_nm_grains": 68, "lattice_thermal_diffusivity_mm2_per_s": 4.6, "isochoric_heat_capacity_MJ_per_m3_K": 2.24, "heat_carriers": {"median_free_path_nm": 36, "median_speed_km_per_s": 2.9, "median_lifetime_ps": 13, "percent_of_heat_capacity_that_carries_half_the_heat": 2.3}, "heat_carriers_along_the_best_direction": {"median_speed_km_per_s": 2.4, "median_lifetime_ps": 13, "percent_of_heat_capacity_that_carries_half_the_heat": 1.4}, "heat_carriers_along_the_worst_direction": {"median_speed_km_per_s": 1.8, "median_lifetime_ps": 15, "percent_of_heat_capacity_that_carries_half_the_heat": 0.75}, "frequency_below_which_heat_is_carried_cm-1": {"50%": 78, "90%": 210}, "percent_of_heat_by_frequency_cm-1": {"0 to 50": 25, "50 to 100": 45, "100 to 150": 12, "150 to 200": 7, "200 to 250": 3, "250 to 300": 1, "300 to 350": 5, "over 350": 2}, "percent_of_heat_by_branch": {"1": 21, "2": 26, "3": 31, "4": 3, "5": 1, "6": 4, "7 to 27": 14}, "modes_that_carry_the_most_heat": [{"branch": 3, "at": "q = (1/11, 0, 0)", "equivalent_wavevectors": 6, "frequency_cm-1": 47, "speed_km_per_s": 6.8, "lifetime_ps": 62, "percent_of_heat": 9.2}, {"branch": 3, "at": "q = (1/11, 0, 1/9)", "equivalent_wavevectors": 12, "frequency_cm-1": 56, "speed_km_per_s": 6.1, "lifetime_ps": 14, "percent_of_heat": 3.0}, {"branch": 2, "at": "q = (1/11, 0, 1/9)", "equivalent_wavevectors": 12, "frequency_cm-1": 31, "speed_km_per_s": 3.4, "lifetime_ps": 36, "percent_of_heat": 2.4}, {"branch": 3, "at": "q = (0, 0, 1/9)", "equivalent_wavevectors": 2, "frequency_cm-1": 34, "speed_km_per_s": 4.8, "lifetime_ps": 83, "percent_of_heat": 2.4}, {"branch": 3, "at": "q = (1/11, 1/11, 0)", "equivalent_wavevectors": 6, "frequency_cm-1": 80, "speed_km_per_s": 6.2, "lifetime_ps": 24, "percent_of_heat": 2.2}, {"branch": 1, "at": "q = (1/11, 0, 1/9)", "equivalent_wavevectors": 12, "frequency_cm-1": 31, "speed_km_per_s": 3.5, "lifetime_ps": 31, "percent_of_heat": 2.2}, {"branch": 3, "at": "q = (2/11, 0, 1/9)", "equivalent_wavevectors": 12, "frequency_cm-1": 95, "speed_km_per_s": 5.5, "lifetime_ps": 13, "percent_of_heat": 1.8}, {"branch": 2, "at": "q = (1/11, 1/11, 0)", "equivalent_wavevectors": 6, "frequency_cm-1": 44, "speed_km_per_s": 3.7, "lifetime_ps": 42, "percent_of_heat": 1.4}], "heat_capacity_weighted_anharmonic_linewidth_percent_of_frequency": 0.87, "cubic_forces_at_classical_thermal_displacements_percent_of_harmonic": 13, "four_phonon_percent_of_heat_carrying_phonons_scattering": 5, "tunnelling_percent_of_conductivity": 2}, "structure": {"cell": {"a": 5.084, "c": 5.42}, "sites": [["Sr", "1a", 0, 0, 0], ["Mn", "1d", "1/3", "2/3", 0.5], ["Te", "1f", "2/3", "1/3", 0.5], ["O", "6l", 0.0029, 0.3803, 0.6977]], "relaxed_in": "r²SCAN+U (U = 1.7 eV on Mn)", "starting_structure": "a calculated one from the Alexandria database"}, "ground_state": {"method": "r²SCAN+U", "program": "dft", "energy_above_hull_meV_per_atom": 0, "magnetic_order": "antiferromagnetic"}, "notes_on_the_results": {"notes": ["The forces are those of the antiferromagnetic state that was calculated, at 0 K. Its spins then have less symmetry than the crystal, so the fit averages the force constants over their domains, and misses the harmonic forces by 0.8%. Heat that the spins carry is left out, and so is their scattering of phonons. That scattering would lower the lattice's part, above all where the spins are disordered. In our test at 300 K, MnF₂, MnO and MnTe, and NiO and Fe₂O₃ with a U, came out at 0.7 to 1.4 times their measured conductivities, but Cr₂O₃ at 3.4 times.", "The conductivity would be 6% higher without four-phonon scattering, and unchanged in the relaxation-time approximation.", "Our own correction for the longest sound waves, which phono3py's mesh samples poorly, gives 10% of the conductivity.", "By the fitted force constants, the lowest optical mode at Γ is 127 cm⁻¹, moving the atoms mostly perpendicular to c, with 75% of its kinetic energy on Sr and 11% on Te; and the lowest mode of the waves that double the cell, at L, is 62 cm⁻¹, moving the atoms mostly perpendicular to c, with 44% of its kinetic energy on Sr, 25% on Te and 22% on O. A mode can be low because its atoms are heavy, so these shares needn't show which atom is held most loosely.", "A separate calculation of its harmonic spectrum, by frozen waves, found no imaginary mode at its own wavevectors."]}, "run_times": {"this_property": ["Drawing of randomly displaced supercells: 3 s on 4 vCPUs (AMD EPYC).", "r²SCAN+U single point, 13 runs (spin-polarised): from 75 s (108 atoms, 4 k-points) to 2.9 min (180 atoms, 2 k-points) on 4 vCPUs, summing to 26 min.", "r²SCAN+U single point, 31 runs (spin-polarised): from 27 s (144 atoms, 2 k-points) to 1.7 min (180 atoms, 4 k-points) on 16 vCPUs, summing to 29 min.", "PBEsol+U single point, 2 runs (36 atoms, spin-polarised): 20 s (18 k-points) and 3.4 min (100 k-points) on 4 vCPUs.", "PBEsol+U relaxation (36 atoms, 18 k-points, spin-polarised, 6 steps): 59 s on 4 vCPUs (Intel Xeon 6975P-C).", "PBEsol+U single point with band energies (36 atoms, 100 k-points, bands at 43 k-points, spin-polarised): 94 s on 16 vCPUs (Intel Xeon).", "PBEsol+U single point with band energies (36 atoms, 100 k-points, bands at 20 k-points, spin-polarised): 5 s on one H100 GPU.", "PBEsol+U DFPT permittivity and Born charges with their ground state (36 atoms, 36 k-points, 4×4×4 k-mesh for the field's response in a reduced basis, spin-polarised): 21 min on 16 vCPUs (Intel Xeon).", "phono3py and FourPhonon, phonon Boltzmann transport with three-phonon scattering and randomly sampled four-phonon processes, after a fit of force constants to given forces (9 atoms, 1,089 three-phonon q-points): 3.9 min on 16 vCPUs (Intel Xeon).", "Together these used 17 vCPU-hours and 5 s of an H100."]}}